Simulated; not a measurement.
{"formula": "AgSbS", "space_group": "Pnma", "property": "spin–orbit splittings at the band edges", "method": {"name": "r²SCAN with spin–orbit coupling", "program": "dft", "known_error": "In our tests on 11 semiconductors with no atom heavier than tellurium, r²SCAN's split-off energies were typically 5% under the measured ones (in Carrier and Wei, arXiv:cond-mat/0403409), while its gaps are usually too narrow, and its spin splittings have had only one test against measurement (Sakano et al., arXiv:1205.3005)."}, "notes": ["The bands, and so the gap, were made self-consistent with spin–orbit coupling, with no atom moved.", "The crystal has an inversion, which with time reversal keeps every level twofold, so no band's spins are split.", "Coordinates of k are in the reciprocal axes of the conventional cell.", "The remaining notes are on the crystal's structure and ground state.", "The ground state's two gaps alone don't show whether spin–orbit coupling has inverted the bands.", "r²SCAN+rVV10 puts Cu's and Ag's filled d levels too high, so such a compound's gap is typically 0.6 to 1.1 eV too narrow, and can close."], "structure": {"cell": {"a": 12.355, "b": 4.202, "c": 6.148}, "sites": [["Ag", "4c", 0.1781, 0.25, 0.0321], ["Sb", "4c", 0.0154, 0.25, 0.3434], ["S", "4c", 0.3327, 0.25, 0.3034]], "relaxed_in": "r²SCAN+rVV10", "starting_structure": "a calculated one from the Alexandria database"}, "values": {"r²SCAN_gap_without_the_coupling_eV": 0.3, "r²SCAN_gap_with_the_coupling_eV": 0.27, "valence_top_at": "Γ", "conduction_bottom_at": "zone-boundary point k = (0.5, 0, 0.5)", "valence_split_off_energy_eV": 0.15, "valence_spin_splitting_meV": 0, "valence_spin_splitting_coefficient_α_eV_Å": 0, "conduction_spin_splitting_meV": 0, "conduction_spin_splitting_coefficient_α_eV_Å": 0}, "ground_state": {"method": "r²SCAN+rVV10", "program": "dft", "energy_above_hull_meV_per_atom": 72, "magnetic_order": "none"}, "notes_on_the_results": {"notes": ["Without the coupling, the valence edge at Γ has three levels within 223 meV. With it, the second pair of levels there lies 170 meV lower than the first, and the third 294 meV lower. That fits one threefold level which the crystal field has split, with a split-off energy of 151 meV, though the levels' orbitals weren't examined.", "Without the coupling, the conduction edge isn't a threefold level that lies clear of the other bands, so it gets no split-off energy."]}, "run_times": {"this_property": ["r²SCAN single point, 2 runs (12 atoms): 9 s (30 k-points) and 16 s (150 k-points) on 4 vCPUs (AMD EPYC).", "r²SCAN single point with band energies (12 atoms, 72 k-points, bands at 101 k-points): 11 s on 16 vCPUs (AMD EPYC).", "r²SCAN single point with band energies, 3 runs (12 atoms, 72 k-points): from 13 s (bands at 17 k-points) to 17 s (bands at 22 k-points) on 4 vCPUs (AMD EPYC), summing to 45 s.", "r²SCAN+SOC single point with band energies (12 atoms, 60 k-points, with a search for the band edges): 4.3 min on 16 vCPUs (AMD EPYC).", "Together these used 77 vCPU-minutes."]}}